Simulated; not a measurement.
{"formula": "Y2NiRhO6", "space_group": "C2/m", "property": "Bader charges", "method": {"name": "r²SCAN+U (U = 2.4 eV on Ni), with Bader's analysis of the density", "program": "our DFT code", "known_error": "In our tests on over 100 crystals, our DFT code's and VASP's mean charges of an element differed by 0.01 e in the median, and by about 0.3 e at most, in perchlorates, where our DFT code's match a calculation with all the electrons."}, "notes": ["A Bader charge is not an oxidation state: in a salt it's usually smaller, and in an alloy it also counts how the atoms share the space.", "Our own script averages the atoms' charges, and gives any maximum of the density on a bond between two like atoms of a non-metal or metalloid to those atoms.", "The remaining notes are on the crystal's structure and ground state.", "r²SCAN+U can choose the wrong magnetic order, or give one to a crystal that really has none."], "caution": "The crystal's structure or ground state is in some doubt; see the notes after the results.", "structure": {"cell": {"a": 9.541, "b": 5.381, "c": 5.444, "beta": 125.01}, "sites": [["Y", "4i", 0.2503, 0, 0.7236], ["Ni", "2a", 0, 0, 0], ["Rh", "2d", 0, 0.5, 0.5], ["O", "4i", 0.2576, 0, 0.1392], ["O", "8j", 0.0707, 0.2506, 0.321]], "relaxed_in": "r²SCAN+U (U = 2.4 eV on Ni)", "starting_structure": "a calculated one from the Alexandria database"}, "values": {"mean_charges_e": {"Y": 2.24, "Ni": 1.35, "Rh": 1.56, "O": -1.23}, "mean_basin_volumes_Å3": {"Y": 12.7, "Ni": 8.3, "Rh": 10.7, "O": 11.7}}, "ground_state": {"method": "r²SCAN+U", "program": "our DFT code", "energy_above_hull_meV_per_atom": 89, "magnetic_order": "antiferromagnetic"}, "notes_on_the_results": {"notes": ["The remaining notes are on the crystal's structure and ground state.", "Another structure of this formula, one built by analogy with a form of La₂NiRhO₆, in space group P2_1/c, lies 73 meV per atom below the crystal.", "In its magnetic order, a distortion strains the crystal by up to 1.5% and shifts atoms by up to 0.05 Å, which is averaged out in the structure that is given.", "The crystal has moments on Rh, which has no U, and in our tests on such compounds so narrow a gap in r²SCAN+U was typically a seventh of HSE06's.", "The ground state leaves out spin–orbit coupling, which is strong on Rh, and can change or remove the moments, and with them the order and any gap."]}, "run_times": {"this_property": ["Our DFT code, r²SCAN+U single point with Bader charges (20 atoms, 192 k-points, spin-polarised): 1.7 min on 16 vCPUs (Intel Xeon)."]}}